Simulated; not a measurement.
{"material": "amorphous Zr₅₆Y₃₁Ta₁₃ oxide", "family": "amorphous high-κ oxides", "design": {"base": "Zr", "second": "Y", "second_percent": 31, "third": "Ta", "third_percent": 13, "fourth": null, "fourth_percent": 0, "nitrogen": 0}, "nominal_atomic_percent": {"O": 65.64, "Ta": 4.47, "Y": 10.65, "Zr": 19.24}, "method": "The learned potential PET-MAD-S 1.6 cooled 6 melts of about 99 atoms (starting temperature 3700 to 4300 K) at 81 to 280 K/ps, with its pressure corrected to DFT's, to 45% of their starting temperature, and then to 300 K in a few ps. r²SCAN+rVV10 then relaxed each glass's atoms and volume at 0 K. Springs kept the hot anions from pairing. So fast a quench leaves more disorder than a real glass has, and the composition may really crystallise or unmix. VASP then calculated the cells in r²SCAN+rVV10 at one k-point, without spin. A cell counts as relaxed if no force is over 0.15 eV/Å. A learned potential proposes how the ions follow a strain or a field, and directions in which it slides are pinned. That can leave one cell's modulus a fifth too high. The moduli are Voigt's averages, an upper bound. Neighbours are counted within 1.32 times the cation's usual distance to its three nearest anions, and their means are over the cations. The mean bond length averages each kind of bond's median. The formation energy is from the elements' crystals and molecules, whose runs had their own cutoff and k-meshes, with no correction. The electrons' responses are plain r²SCAN's. The spectrum is of independent electrons on a finer mesh, with the empty bands raised by HSE06's shift. Tauc's line is fitted where α is 30,000 to 200,000 per cm, and no gap is given where it ends well below the cells' lowest transitions. The index is at 633 nm, from ε∞ in a finite field, with that spectrum's dispersion.", "check_against_measurements": {"summary": "Against measurements on dense films and bulk glasses of oxides and oxynitrides, this method's mean error, and its root-mean-square error in a change, were: density 1% low and 5% (45 cases); Young's modulus 18% low and 21% (29 cases); index 1% high and 3% (34 cases); dielectric constant κ 3% low and 37% (76 cases); Tauc gap 13% low and 23% (31 cases, and 1 with no value). Over amorphous materials of all sorts, they were 1% high and 2% for 50 bond lengths, and 1% high and 13% for 53 coordination numbers. No formation energy or thermal conductivity was compared.", "properties": {"density": {"bar": "met", "least_change_taken_as_resolved": "12%"}, "Young's modulus": {"bar": "missed, with an error in a change of 21% (23% among films), against a bar of 11% and 64% for predicting no change", "least_change_taken_as_resolved": "26%"}, "refractive index": {"bar": "missed, with an error in a change of 4.1% among films, against a bar of 3.5% and 19% for predicting no change", "least_change_taken_as_resolved": "7%"}, "dielectric constant κ": {"bar": "missed, with an error in a change of 37% (45% among films), against a bar of 15% and 90% for predicting no change", "least_change_taken_as_resolved": "57%"}, "Tauc gap": {"bar": "missed, with an error in a change of 23%, against a bar of 9% and 39% for predicting no change", "least_change_taken_as_resolved": "26%"}, "mean bond length": {"bar": "missed, with an error in a change of 2.7% among films, against a bar of 2% and 22% for predicting no change", "least_change_taken_as_resolved": "4%"}, "mean coordination number": {"bar": "missed, with an error in a change of 13% (15% among films), against a bar of 10% and 69% for predicting no change", "least_change_taken_as_resolved": "17%"}}}, "known_limit": "In the comparison with measurements, five of nine films with much La or Zr had a calculated κ of 1.6 to 1.8 times the measured one, though two of LaLuO₃ had a third too little. So a rise in κ that comes from adding either may not be real.", "density_g_per_cm3": {"mean": 5.838, "standard_error": 0.101, "cells": 6}, "youngs_modulus_gpa": {"mean": 132.929, "standard_error": 10.341, "cells": 6}, "refractive_index": {"mean": 2.129, "standard_error": 0.016, "cells": 4}, "static_dielectric_constant": {"mean": 22.234, "standard_error": 0.342, "cells": 4}, "tauc_gap_ev": {"mean": 5.006, "standard_error": 0.046, "cells": 4}, "mean_coordination": {"mean": 6.441, "standard_error": 0.076, "cells": 6}, "mean_bond_length_angstrom": {"mean": 2.17, "standard_error": 0.005, "cells": 6}, "formation_energy_ev_per_atom": {"mean": -3.652, "standard_error": 0.01, "cells": 6}, "reuss_lower_bound_on_youngs_modulus_gpa": 121.614, "neighbours": {"O": {"Ta": {"number": 0.41, "median_distance_angstrom": 1.981}, "Y": {"number": 1.123, "median_distance_angstrom": 2.316}, "Zr": {"number": 1.836, "median_distance_angstrom": 2.123}}, "Ta": {"O": {"number": 5.926, "median_distance_angstrom": 1.981}}, "Y": {"O": {"number": 6.952, "median_distance_angstrom": 2.316}}, "Zr": {"O": {"number": 6.281, "median_distance_angstrom": 2.123}}}, "spectrum": {"note": "Near and below the gap it includes the defect states that so fast a quench leaves.", "photon_energy_ev": [4.0, 4.5, 5.0, 5.5, 6.0, 6.5, 7.0, 7.5, 8.0], "epsilon_2": [0.0, 0.0, 0.034, 0.415, 1.499, 3.261, 4.642, 5.281, 5.406]}, "notes_on_the_results": {"remarks": ["1 of the 6 melts showed Bragg peaks at first, and ended amorphous only when cooled again, faster.", "HSE06's highest filled and lowest empty levels at Γ, which may be a defect's, lie 4.96, 4.94, 5.08, 4.70 eV apart in the cells. It puts the six levels on each side of the gap 1.09 eV further apart, on average, than r²SCAN does.", "Tauc's line is fitted to the cells' mean r²SCAN spectrum of independent electrons, raised by that much, where α is 30,000 to 200,000 cm⁻¹. α first reaches 10,000 cm⁻¹ at 5.20 eV and 100,000 cm⁻¹ at 5.80 eV.", "The cells' own indices are 2.139, 2.081, 2.143, 2.151, and those cells' mean density is 5.876 g/cm³."]}, "run_times": ["melt and quench on the learned potential PET-MAD-S 1.6 (with VASP's single points, to correct its pressure), 6 runs (96 to 102 atoms): 5,794 to 10,084 s each on 4 vCPUs (AMD EPYC).", "r²SCAN+rVV10 relaxation in VASP, 6 runs (96 to 102 atoms): 274 to 521 s each on 16 vCPUs (AMD EPYC, Intel Xeon).", "r²SCAN response to a field in VASP, 4 runs (96 to 102 atoms): 1,223 to 2,461 s each on 16 vCPUs (AMD EPYC, Intel Xeon).", "r²SCAN+rVV10 force constants in VASP, 4 runs (96 to 102 atoms): 375 to 675 s each on 16 vCPUs (AMD EPYC, Intel Xeon).", "r²SCAN+rVV10 elastic constants in VASP, 6 runs (96 to 102 atoms): 457 to 949 s each on 16 vCPUs (AMD EPYC, Intel Xeon).", "HSE06 levels in VASP, 4 runs (96 to 102 atoms): 182 to 414 s each on 16 vCPUs (AMD EPYC, Intel Xeon).", "r²SCAN optical spectrum in VASP, 4 runs (96 to 102 atoms): 471 to 1,036 s each on 16 vCPUs (AMD EPYC, Intel Xeon)."]}